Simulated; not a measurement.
{"formula": "Sr2Au4In3Al", "space_group": "P-4m2", "property": "Mössbauer parameters", "of": {"nucleus": "197Au"}, "method": {"name": "r²SCAN", "program": "dft", "known_error": "Those of linear gold(I) were 11 to 38% too small, and those of square-planar gold(III) up to 1.9 mm/s off, most of all where the measured one is near zero."}, "notes": ["Spin–orbit coupling is left out, which can move the gradients at and beside Au and In. In our tests it moved some heavy elements' by next to nothing, and Bi's in Bi₂Se₃ by over half.", "The line was fitted to shifts from −1.47 to +2.45 mm/s, so one outside that range may be further off."], "caution": "Some of these results are doubtful; see the notes after them.", "values": {"sites": {"Au1": {"isomer_shift_mm_per_s": null, "quadrupole_splitting_mm_per_s": 0.03, "Vzz_1e21_V_per_m2": 0.24, "asymmetry": 0, "Vzz_axis": "along c"}, "Au2": {"isomer_shift_mm_per_s": null, "quadrupole_splitting_mm_per_s": -0.01}, "Au3": {"isomer_shift_mm_per_s": null, "quadrupole_splitting_mm_per_s": 0.33, "Vzz_1e21_V_per_m2": 3.02, "asymmetry": 0.44, "Vzz_axis": "along c (towards a neighbouring In)"}}}, "structure": {"cell": {"a": 4.671, "c": 11.077}, "sites": [["Sr", "2g", 0, 0.5, 0.2484], ["Au", "1a", 0, 0, 0], ["Au", "1b", 0.5, 0.5, 0], ["Au", "2g", 0, 0.5, 0.6229], ["In", "1c", 0.5, 0.5, 0.5], ["In", "2g", 0, 0.5, 0.8691], ["Al", "1d", 0, 0, 0.5]], "relaxed_in": "r²SCAN", "starting_structure": "a calculated one from the Alexandria database"}, "ground_state": {"method": "r²SCAN", "program": "dft", "energy_above_hull_meV_per_atom": 53, "magnetic_order": "none"}, "notes_on_the_results": {"notes": ["The parameters are for atoms at rest. Velocities are for the γ ray of 77.3 keV. The splitting has the sign of eQVzz, for the ground level's tabulated quadrupole moment Q of +547 mb (Stone, IAEA, INDC(NDS)-0833, 2021). A site's number counts its element's sites in the structure's order.", "At Au1 the isomer shift comes out as +3.54 mm/s.", "At Au2 the isomer shift comes out as +3.55 mm/s.", "At Au2, a coarser mesh of k-points changes the quadrupole splitting by 0.01 mm/s.", "So its gradient, in 10²¹ V/m², isn't given as a value: Vzz = −0.104 along c and η = 0.", "At Au3 the isomer shift comes out as +4.55 mm/s.", "At Au3, a coarser mesh of k-points changes the quadrupole splitting by 0.02 mm/s.", "By Löwdin's projections in the DFT code, Au1's d orbitals hold 9.67 electrons, and dxy + dx²−y² − (dxz + dyz)/2 − dz² is +0.01, with z along the axis of Vzz; Au2's d orbitals hold 9.66 electrons, and dxy + dx²−y² − (dxz + dyz)/2 − dz² is +0.01, with z along the axis of Vzz; Au3's d orbitals hold 9.60 electrons, and dxy + dx²−y² − (dxz + dyz)/2 − dz² is −0.02, with z along the axis of Vzz. These counts move charge from anions to cations, so they compare only between sites with like neighbours, and to about 0.03 electron. A positive imbalance makes Vzz more positive, but uneven p orbitals, which aren't counted, often outweigh it.", "The isomer shift is against a source in Pt, from the density at the nucleus by a straight line that is fitted to the measured shifts of 12 sites. It misses those by nearly a fifth of their range, so the shift isn't given as a value."]}, "run_times": {"this_property": ["r²SCAN single point with electric field gradients (10 atoms, 1,620 k-points): 2.9 min on 4 vCPUs (Intel Xeon).", "r²SCAN single point with electric field gradients on a coarser k-mesh as a check (10 atoms, 768 k-points): 1.7 min on 4 vCPUs (Intel Xeon).", "r²SCAN single point (10 atoms, 384 k-points): 26 s on 4 vCPUs (AMD EPYC).", "Together these used 20 vCPU-minutes."]}}